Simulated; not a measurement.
{"film": "amorphous ZnSnO₃", "guest": "Sb", "charge": "+5", "method": "Plane-wave PAW DFT in our DFT code, at Γ, in fixed periodic cells with one added atom of the guest. Many starts were proposed by a learned potential, and r²SCAN found every structure here, with a cutoff of 330 eV, coarse grids and a held total spin. Energies are single points at those structures, with a free spin and the program's search for lower electronic states, in r²SCAN, r²SCAN+rVV10 and PBEsol at 570 eV, and in HSE06 and DD-PBE0 at 510 eV. (The cutoffs are smooth, and the program's warnings quote their upper ends, 10% higher.) Another method may prefer another site, spin or path than r²SCAN's. DD-PBE0 is PBE0 with 1/ε∞ of exact exchange, here 0.24. A full shell with a wide gap was tested for a magnetic state only in r²SCAN. There is no spin–orbit coupling, and no thermal or zero-point term. A cell's highest filled and lowest empty Kohn–Sham levels are given where they lie at the guest, shifted for its images, which can put them outside the gap.", "cells": "The film is modelled by 6 periodic cells, with no surface, which were chosen from 8 for a low energy and a wide gap. First the learned potential PET-MAD-S 1.6 quenched them from the melt at a median rate of about 60 K/ps, with springs to keep hot anions from pairing. r²SCAN, in an earlier build of our DFT code, then aged each by keeping whichever of over 100 local disturbances lowered it, and r²SCAN+rVV10 relaxed it to zero stress. This record uses 2 of them.", "check_against_measurements": "This film and charge haven't been checked. In the method's main check, which it missed, singly charged ions' barriers in SiO₂ and As₂Se₃ were about a quarter too low. Six looser comparisons were from 56% too low to 31% too high, and four disputed or doubtful measurements were missed by factors of 2 to 9.", "known_errors": "Cells' barriers scatter by a median 21% of their mean. A missed chain leaves a barrier too high, and a missed site too low. Searched twice as hard from another seed, 11 barriers under 2.8 eV moved by a mean of 7% (37% at worst). Higher ones are usually too high: 11 moved by a mean of 12% (39% at worst), mostly downwards. The RPA, at r²SCAN's structures, differed from 113 full shells' barriers by a mean of 4%, and VASP's r²SCAN from 14 barriers by 1%. In cells four times as large, 9 barriers at charge +1 moved by a mean of 1.4%, and 3 other saddles weren't found again. Real films have rarer and deeper traps, and other defects, than a few small cells do.", "film_alone": {"atoms_in_a_cell": {"O": 63, "Sn": 21, "Zn": 21}, "density_g_per_cm3": 6.42, "r²SCAN_permittivity_at_Γ_as_a_median_of_three_cells": {"static": 15.03, "optical": 4.12}, "gap_at_Γ_eV": {"r²SCAN": 1.27, "r²SCAN+rVV10": 1.23, "PBEsol": 0.72, "HSE06": 2.41, "DD-PBE0": 3.04}}, "definitions": "A cell's barrier is the highest top on the lowest chain of hops found that takes the guest from its lowest site to a site at least 10 Å away, and counts from the lowest site. The search, in r²SCAN, pulled the guest from the low sites in many directions, ran elastic bands between some of them, converged the saddles that mattered, and relaxed to both sides of each. The other methods were run only at the first site and r²SCAN's one or two highest tops, so they can miss their own highest. It's that atom's own barrier, with no field and no other defect. The charge is the whole cell's, and the barrier has no correction for its images. The film's strain energy is that of its atoms as they stand, with the guest taken away, over the untouched film. Its lasting change compares the last site with the first, each emptied and relaxed. Two of the film's atoms count as bonded up to 0.33 Å over their covalent radii's sum, unless both are Si, Ge, B or P and they share two or more N, O or C neighbours. A bond is listed as broken or made only if their distance also changes by over 0.5 Å, and a metal's contacts with metals, Si or Ge aren't listed.", "this_charge's_mean_energy_over_the_stablest_at_mid-gap_eV": {"r²SCAN": 0.0, "HSE06": 0.0}, "mean_barrier_eV": {"r²SCAN": 5.87, "r²SCAN+rVV10": 5.88, "PBEsol": 5.34, "HSE06": 6.02, "DD-PBE0": 6.02}, "methods_spread_percent_of_r²SCAN's": 12, "methods_agree_on_the_cells'_order": true, "rates": {"about": "log₁₀ of the rate a second of such a move, from each method's mean barrier, with an assumed prefactor of 10¹³ a second, no field, and the film and the charge unchanged. An error of 0.2 eV is 1.5 powers of ten at 400 °C.", "100 °C": {"r²SCAN": -66.3, "r²SCAN+rVV10": -66.4, "PBEsol": -59.1, "HSE06": -68.3, "DD-PBE0": -68.3, "r²SCAN's_slowest_and_fastest_cells": [-77.1, -55.5]}, "400 °C": {"r²SCAN": -30.9, "r²SCAN+rVV10": -31.0, "PBEsol": -27.0, "HSE06": -32.1, "DD-PBE0": -32.1, "r²SCAN's_slowest_and_fastest_cells": [-37.0, -25.0]}}, "by_cell": {"cell 1": {"search": "11 paths that a learned potential proposed, 208 pulls and 9 bands met 226 sites and 36 converged saddles, in 16,093 force calls, of which the last 5,356 gained little or nothing.", "barrier_eV": {"r²SCAN": 6.67, "r²SCAN+rVV10": 6.67, "PBEsol": 6.0, "HSE06": 6.88, "DD-PBE0": 6.86}, "r²SCAN": {"lowest_site": {"film's_bonds_changed": {"broken": {"Sn–O": 4, "Zn–O": 5}, "made": {"Sn–O": 5, "Zn–O": 6}}, "neighbours_Å": "O 1.87, O 1.88, O 1.90, O 1.97", "guest's_Bader_charge_e": 2.88, "cell's_moment_μB": 0, "film's_strain_energy_eV": 9.52, "atoms_within_3.6_Å_of_the_guest_xyz": "O -0.73 1.25 1.19; O 0.90 1.02 -1.29; O -1.31 -0.94 -1.00; O 1.04 -1.31 1.02; O 2.35 1.33 1.29; Zn -2.89 -1.38 0.17; Zn 0.39 1.03 -3.20; Sn 2.68 -0.45 2.11; O 0.13 -3.20 -1.39; Zn -1.76 1.08 2.84; Zn -0.14 3.14 1.65; Zn 0.70 3.16 -1.45"}, "highest_top": {"distance_from_the_lowest_site_Å": 2.8, "film's_bonds_changed_since_then": {"broken": {"Sn–O": 4, "Zn–O": 13}, "made": {"Zn–O": 9, "Sn–O": 4}}, "neighbours_Å": "O 1.89, O 1.90, O 2.00, O 2.13, O 2.27", "guest's_Bader_charge_e": 2.78, "cell's_moment_μB": 0, "film's_strain_energy_eV": 13.05, "atoms_within_3.6_Å_of_the_guest_xyz": "O -0.74 0.13 -1.73; O 1.17 -1.46 0.33; O -1.83 -0.24 0.77; O -0.53 2.05 0.22; O 0.70 0.62 2.07; Zn 0.28 1.84 -2.30; O 2.91 0.58 0.33; Sn -2.49 1.67 0.25; O -0.54 -2.85 -0.95; Zn 2.77 0.98 -1.55; Sn 1.51 -2.58 -1.53; O 1.66 2.81 -1.27; Zn 2.46 1.32 2.12; Sn -1.43 -1.99 -2.60"}, "hops": [{"top_eV": 6.24, "top_is": "the highest point of a pull or a band, as no saddle converged", "neighbours_at_the_top_Å": "O 1.89, O 1.91, O 1.94, O 2.09, O 2.13, O 2.45", "next_site_eV": 1.83, "neighbours_there_Å": "O 1.94, O 1.97, O 2.00, O 2.04, O 2.05, O 2.06", "guest_moves_Å": 2.7, "film's_largest_move_Å": 3.1, "lesser_sites_passed": 3}, {"top_eV": 6.67, "top_is": "the highest point of a pull or a band, as no saddle converged", "neighbours_at_the_top_Å": "O 1.89, O 1.90, O 2.00, O 2.13, O 2.27", "next_site_eV": 2.93, "neighbours_there_Å": "O 1.90, O 1.93, O 1.96, O 1.98, O 2.03", "guest_moves_Å": 2.3, "film's_largest_move_Å": 2.1, "lesser_sites_passed": 3}, {"top_eV": 5.26, "neighbours_at_the_top_Å": "O 1.91, O 1.93, O 1.97, O 1.97, O 2.13, O 2.48", "next_site_eV": 0.29, "neighbours_there_Å": "O 1.89, O 1.94, O 1.95, O 1.97, O 2.04, O 2.46", "guest_moves_Å": 5.2, "film's_largest_move_Å": 3.3, "lesser_sites_passed": 3}, {"top_eV": 5.05, "neighbours_at_the_top_Å": "O 1.85, O 1.91, O 1.91, O 2.02, O 2.17", "next_site_eV": 0.96, "neighbours_there_Å": "O 1.90, O 2.02, O 2.03, O 2.04, O 2.16, O 2.22", "guest_moves_Å": 3.7, "film's_largest_move_Å": 4.3, "lesser_sites_passed": 3}, {"top_eV": 5.22, "top_is": "the highest point of a pull or a band, as no saddle converged", "neighbours_at_the_top_Å": "O 1.91, O 1.95, O 1.96, O 1.97, O 1.97", "next_site_eV": 2.56, "neighbours_there_Å": "O 1.93, O 1.97, O 2.00, O 2.03, O 2.04, O 2.10", "guest_moves_Å": 4.0, "film's_largest_move_Å": 3.1, "lesser_sites_passed": 3}, {"top_eV": 6.43, "top_is": "the highest point of a pull or a band, as no saddle converged", "neighbours_at_the_top_Å": "O 1.95, O 1.97, O 2.00, O 2.10, O 2.11, O 2.32, O 2.45", "next_site_eV": 3.94, "neighbours_there_Å": "O 1.90, O 1.93, O 1.97, O 1.98, O 2.07, O 2.19", "guest_moves_Å": 3.3, "film's_largest_move_Å": 3.9, "lesser_sites_passed": 3}], "film's_bonds_changed_at_the_end": {"broken": {"Sn–O": 6, "Zn–O": 18}, "made": {"Zn–O": 17, "Sn–O": 6}}, "lasting_change_in_the_film_eV": -0.28}}, "cell 2": {"search": "294 pulls and 15 bands met 274 sites and 9 converged saddles, in 19,459 force calls, of which the last 3,947 gained little or nothing.", "barrier_eV": {"r²SCAN": 5.07, "r²SCAN+rVV10": 5.09, "PBEsol": 4.69, "HSE06": 5.16, "DD-PBE0": 5.17}, "r²SCAN": {"lowest_site": {"film's_bonds_changed": {"broken": {"Zn–O": 15, "Sn–O": 8}, "made": {"Zn–O": 16, "Sn–O": 8}}, "neighbours_Å": "O 1.97, O 1.98, O 2.01, O 2.02, O 2.05, O 2.06", "guest's_Bader_charge_e": 3.04, "cell's_moment_μB": 0, "film's_strain_energy_eV": 8.85, "atoms_within_3.6_Å_of_the_guest_xyz": "O 0.66 -0.55 1.78; O -1.31 -1.45 0.37; O 1.47 -1.18 -0.70; O 0.99 1.74 0.22; O -1.57 1.31 0.13; O -0.63 -0.09 -1.96; Zn -0.34 -2.38 2.00; Sn -2.08 1.45 -1.90; Zn 1.35 -1.00 -2.70; Zn 0.29 2.46 2.07; Zn 3.29 -0.95 -0.09; O -1.02 1.29 3.02; Zn -3.15 -0.83 1.09"}, "highest_top": {"distance_from_the_lowest_site_Å": 1.6, "film's_bonds_changed_since_then": {"broken": {"Zn–O": 10, "Sn–O": 2}, "made": {"Zn–O": 12, "Sn–O": 2}}, "neighbours_Å": "O 1.88, O 1.90, O 1.91, O 1.98, O 2.09", "guest's_Bader_charge_e": 2.97, "cell's_moment_μB": 0, "film's_strain_energy_eV": 12.7, "atoms_within_3.6_Å_of_the_guest_xyz": "O -0.28 1.86 0.05; O 0.46 -0.97 -1.57; O -0.33 -0.77 1.72; O 1.87 0.17 0.63; O -2.01 -0.44 -0.35; Zn -2.28 1.68 0.04; Zn 2.35 -0.69 -1.88; Zn 0.60 -2.88 -1.07; Zn -2.07 -1.72 1.68; O 0.56 1.64 -2.72; Sn -0.84 0.64 3.13; Zn -0.15 -0.06 -3.40; Sn 2.67 -1.32 1.72; O 2.64 -2.20 -0.10; O -2.43 1.56 1.92; O 0.37 2.18 2.82"}, "hops": [{"top_eV": 2.94, "top_is": "the highest point of a pull or a band, as no saddle converged", "neighbours_at_the_top_Å": "O 1.95, O 1.97, O 2.00, O 2.02, O 2.03, O 2.41", "next_site_eV": 0.35, "neighbours_there_Å": "O 1.95, O 1.97, O 1.98, O 2.04, O 2.04, O 2.07", "guest_moves_Å": 0.1, "film's_largest_move_Å": 1.1, "lesser_sites_passed": 4}, {"top_eV": 5.07, "top_is": "the highest point of a pull or a band, as no saddle converged", "neighbours_at_the_top_Å": "O 1.88, O 1.90, O 1.91, O 1.98, O 2.09", "next_site_eV": 1.15, "neighbours_there_Å": "O 1.95, O 1.95, O 1.98, O 2.05, O 2.05, O 2.22", "guest_moves_Å": 3.9, "film's_largest_move_Å": 3.5, "lesser_sites_passed": 5}, {"top_eV": 3.99, "top_is": "the highest point of a pull or a band, as no saddle converged", "neighbours_at_the_top_Å": "O 1.93, O 1.93, O 1.98, O 2.21, O 2.25, O 2.34, O 2.47", "next_site_eV": 1.55, "neighbours_there_Å": "O 1.95, O 1.97, O 1.98, O 1.99, O 2.01, O 2.08", "guest_moves_Å": 2.2, "film's_largest_move_Å": 2.0, "lesser_sites_passed": 3}, {"top_eV": 3.87, "top_is": "the highest point of a pull or a band, as no saddle converged", "neighbours_at_the_top_Å": "O 1.92, O 1.92, O 1.93, O 1.95, O 2.20", "next_site_eV": 1.42, "neighbours_there_Å": "O 1.93, O 1.94, O 1.96, O 2.00, O 2.04, O 2.12", "guest_moves_Å": 1.5, "film's_largest_move_Å": 1.3}, {"top_eV": 4.9, "top_is": "the highest point of a pull or a band, as no saddle converged", "neighbours_at_the_top_Å": "O 1.89, O 1.90, O 2.05, O 2.05, O 2.25, O 2.50, O 2.53", "next_site_eV": 1.08, "neighbours_there_Å": "O 1.93, O 1.93, O 1.94, O 2.00, O 2.15, O 2.22", "guest_moves_Å": 0.9, "film's_largest_move_Å": 1.9}, {"top_eV": 4.84, "top_is": "the highest point of a pull or a band, as no saddle converged", "neighbours_at_the_top_Å": "O 1.85, O 1.92, O 1.94, O 1.97, O 2.65", "next_site_eV": 1.51, "neighbours_there_Å": "O 1.93, O 1.94, O 1.94, O 1.99, O 2.00", "guest_moves_Å": 5.3, "film's_largest_move_Å": 4.5, "lesser_sites_passed": 5}], "film's_bonds_changed_at_the_end": {"broken": {"Zn–O": 18, "Sn–O": 10}, "made": {"Sn–O": 10, "Zn–O": 19}}, "lasting_change_in_the_film_eV": 0.94}}}, "doubts": ["Some of these results are doubtful; see the notes after them."], "notes_on_the_results": {"doubts": ["The highest top in cell 1 is the highest point of a pull or a band, as no saddle converged, so it's rough, and more often too high than too low.", "The highest top in cell 2 is the highest point of a pull or a band, as no saddle converged, so it's rough, and more often too high than too low."]}, "run_times": ["further relaxations at one charge, in r²SCAN at the searches' cutoff, in our DFT code, 2 runs (106 atoms): 83 to 110 s each on one H100.", "a stretch of the search for hops, in r²SCAN at the searches' cutoff, in our DFT code, 5 runs (106 atoms): 328 to 1,227 s each on one H100.", "searches for saddles and their ends with a learned potential, and not DFT, 4 runs (106 atoms): 323 to 807 s each on one shared H100.", "saddles from proposed paths, in r²SCAN at the searches' cutoff, in our DFT code (106 atoms): 326 s on one H100.", "single points in r²SCAN, with the search for lower states, in our DFT code, 8 runs (105 to 106 atoms): 173 to 887 s each on 8 vCPUs (AMD EPYC 9755).", "single points in r²SCAN, then r²SCAN+rVV10, then PBEsol, with the search for lower states, in our DFT code, 5 runs (106 atoms): 116 to 185 s each on 8 vCPUs (AMD EPYC 9755).", "single points in HSE06, then DD-PBE0, with the search for lower states, in our DFT code, 5 runs (106 atoms): 27 to 36 s each on one H100.", "relaxations of the film with the guest taken out, in r²SCAN at the searches' cutoff, in our DFT code, 2 runs (105 atoms): 766 to 860 s each on 4 vCPUs (AMD EPYC 9755).", "bands that could complete a lower chain, in r²SCAN at the searches' cutoff, in our DFT code (106 atoms): 28 s on one H100."]}